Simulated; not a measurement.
{"material": "amorphous SiO₂/largely crystalline HfO₂ with an oxide layer of 75% In and 25% La", "family": "dipole layers between amorphous silica and largely crystalline hafnia", "design": {"dopant": "La", "codopant": "In", "share": 75}, "added_cations_1e14_per_cm2": {"In": 5.44, "La": 1.81}, "method": "Learned potentials made this structure. NEP89 quenched the two films, and PET-MAD relaxed them, and then, with every mass set to 25 u, melted the middle of the stack at 5000 K, held it at 3200 K for 4.5 ps, cooled it to 1400 K in 9 ps and then to 100 K, and relaxed it. r²SCAN at 500 eV (PAW, Γ point, dipole correction) then relaxed it for up to 12 steps, towards 0.12 eV/Å. Atoms tagged 0 stayed where the potentials put them, and those tagged 2 moved as one body. The undoped stacks' and crystalline oxides' values were calculated beforehand in the DFT code, with the same PAW files. A threshold shift is the vacuum step of a blank, which is the same stack with a layer of HfO₂, less this stack's.", "check_against_measurements": "This method missed its check: for six elements, differences between mean shifts were 0.32 V off, where 0.25 was allowed and predicting no change gives 0.44. That supports a large change's direction, and not its size. The other quantities are unchecked. No measured shift was compared for In.", "limits": "There is no silicon channel, gate metal or fixed charge, and the layer was put at the interface by hand. The potentials have no explicit long-range electrostatics. PET-MAD's energies favour large dipoles more than r²SCAN's do, so it probably exaggerates differences between layers. The slab's free faces can set its gap. The melt's height is fixed by an assumed volume for each oxide, which the added thickness mostly repeats.", "note": "This is one small glass. Its step scatters from glass to glass by 0.6 to 1.2 V, depending on the layer, so only the mean of many is a prediction. A state's shares are as the DFT code divides it among the atoms, and another division would give other shares.", "zero_of_the_shifts": "The blank only adds HfO₂ to HfO₂, which should shift nothing, yet its vacuum step lies 0.26 ± 0.05 V from that of the stack with no layer, for an unknown cause. So the zero of these shifts is unsure by about that much, and those from the blank were mostly more negative than the measured ones. This layer's mean shift is negative from the blank and positive from the stack with no layer, so the calculation doesn't show which way it moves a threshold.", "threshold_shift_of_all_cells_V": {"mean": -0.252, "standard_error": 0.069, "cells": 127, "mean_from_the_stack_with_no_layer": 0.016}, "r2SCAN": {"vacuum_step_hafnia_less_silica_eV": -1.22, "slab_gap_eV": 3.656, "highest_filled_state_shares": {"O": 0.95, "Si": 0.02, "Hf": 0.01, "In": 0.01, "La": 0.0}, "lowest_empty_state_shares": {"O": 0.58, "Si": 0.03, "Hf": 0.06, "In": 0.29, "La": 0.04}, "threshold_shift_V": -0.635, "largest_force_left_eV_per_angstrom": 0.077, "dopants": {"In": {"effective_coordination_number": 4.92, "oxygen_bond_angstrom": 2.128, "share_of_its_oxygens_on_Si": 0.24, "share_of_its_oxygens_on_Hf": 0.72}, "La": {"effective_coordination_number": 3.64, "oxygen_bond_angstrom": 2.331, "share_of_its_oxygens_on_Si": 0.14, "share_of_its_oxygens_on_Hf": 0.29}}, "Si_O_Si_bridges": 44, "oxygens_on_one_Si": 8, "O_O_bonds": 0}, "structure_from_the_learned_potentials": {"cell_angstrom": [10.5, 10.5, 29.0], "elements": "O O O O O O O O O O Si O O Si O Si O Si Si Si O O Si O Si Si O O O O O O O O O Si Si Si Si O O O O Si Si Si Si O O O O O O Si O Si Si Si O Si Si O O O Si O O O O O O O Hf O O Hf O O O Hf Hf O Hf O Hf Hf Hf Hf O Hf O O Hf O O O Hf Hf Hf O O O O O O O O O O O O Hf Hf O Hf Hf O O O Hf O O Hf O O O O O Hf O O O O O O Hf O O Hf O O O O Hf O O O O In La O O O O In O In O O In La In In O", "tags": "00000010100110011001011100111000000101111111001101010010101110101011111111121122221111221121212211222221111222121122121111112121212212212211222211111111111111111111", "positions_angstrom": [[5.554, 1.892, 6.134], [6.562, 4.452, 5.625], [10.26, 9.547, 7.571], [0.335, 1.472, 8.69], [4.855, 10.169, 7.498], [3.696, 0.195, 5.157], [1.016, 7.123, 10.053], [0.95, 10.071, 5.244], [0.122, 10.246, 12.906], [6.982, 8.707, 7.599], [5.445, 3.518, 6.428], [3.87, 6.171, 13.881], [1.925, 8.432, 12.433], [2.313, 3.588, 6.061], [0.058, 5.784, 7.836], [4.327, 6.406, 9.543], [5.333, 4.003, 13.573], [0.138, 5.9, 6.222], [1.889, 1.726, 8.293], [4.707, 6.962, 12.645], [4.656, 7.613, 8.403], [2.864, 5.726, 8.998], [0.727, 5.247, 13.715], [7.983, 3.862, 9.605], [2.177, 0.62, 5.618], [10.296, 10.442, 8.9], [7.372, 3.735, 12.084], [4.495, 2.064, 11.514], [4.749, 1.078, 16.306], [8.821, 9.131, 5.54], [3.919, 3.954, 5.97], [5.776, 3.847, 8.018], [0.394, 7.495, 5.872], [2.238, 0.575, 7.226], [6.264, 9.827, 5.358], [1.797, 9.988, 12.903], [7.304, 8.705, 5.986], [2.989, 1.757, 11.14], [1.171, 5.744, 9.168], [9.614, 2.54, 11.099], [8.656, 0.143, 9.09], [5.782, 5.614, 9.66], [4.07, 6.867, 11.096], [0.399, 3.532, 11.395], [7.601, 5.665, 6.068], [6.919, 4.729, 8.822], [7.501, 0.009, 10.205], [2.372, 10.166, 14.41], [7.612, 5.646, 7.69], [1.824, 2.811, 11.561], [9.173, 5.46, 5.621], [8.262, 9.821, 11.506], [2.057, 3.175, 7.609], [10.387, 9.056, 6.028], [0.235, 9.807, 10.32], [5.102, 0.3, 6.014], [6.685, 4.8, 13.132], [5.566, 8.991, 8.364], [0.571, 4.546, 10.116], [9.825, 9.492, 11.65], [8.039, 2.888, 10.896], [7.103, 7.134, 5.531], [4.64, 8.463, 13.22], [1.957, 2.213, 5.195], [0.999, 7.316, 11.662], [1.336, 4.87, 5.711], [6.16, 9.676, 9.769], [1.395, 5.951, 12.377], [6.178, 6.226, 12.533], [9.984, 7.91, 12.001], [2.88, 1.573, 9.532], [7.171, 1.526, 10.717], [2.816, 1.29, 15.764], [1.387, 6.914, 20.186], [8.281, 7.012, 20.188], [1.327, 7.155, 22.31], [3.489, 2.354, 14.227], [6.111, 3.878, 18.982], [8.326, 5.789, 23.786], [10.077, 4.49, 23.415], [4.829, 1.906, 22.313], [4.829, 5.786, 23.782], [10.066, 5.917, 19.698], [10.07, 1.937, 18.36], [3.175, 0.147, 19.685], [3.778, 4.285, 14.935], [6.575, 9.738, 23.412], [6.579, 4.493, 23.413], [4.814, 1.498, 20.008], [6.533, 0.21, 19.642], [6.575, 8.266, 22.02], [0.978, 4.59, 19.021], [1.326, 1.904, 22.314], [4.927, 9.44, 19.951], [1.325, 8.595, 23.835], [8.325, 0.537, 23.79], [1.485, 2.744, 18.209], [10.069, 0.48, 19.737], [10.075, 9.74, 23.413], [3.078, 3.015, 22.029], [10.077, 3.016, 22.027], [8.324, 8.595, 23.832], [4.83, 3.346, 23.84], [4.78, 7.939, 16.306], [10.139, 7.262, 18.168], [4.796, 6.546, 20.09], [1.521, 8.188, 16.112], [4.823, 0.536, 23.785], [10.077, 8.266, 22.023], [3.077, 8.267, 22.023], [3.038, 3.255, 16.638], [8.326, 7.154, 22.308], [2.932, 5.494, 19.711], [1.818, 4.648, 14.704], [4.826, 7.154, 22.308], [3.078, 4.49, 23.415], [1.428, 1.675, 20.15], [1.327, 5.785, 23.783], [5.296, 4.279, 16.402], [6.707, 5.551, 19.777], [3.061, 6.653, 18.116], [0.938, 1.881, 16.21], [1.565, 8.055, 18.11], [10.266, 6.277, 14.421], [8.328, 3.347, 23.84], [8.495, 9.767, 19.36], [10.074, 5.737, 21.828], [8.22, 1.607, 20.264], [8.327, 1.903, 22.315], [6.407, 9.385, 17.904], [1.326, 3.344, 23.843], [3.069, 0.488, 21.828], [3.382, 3.7, 19.098], [3.077, 5.739, 21.829], [10.072, 0.488, 21.83], [4.847, 7.994, 18.249], [4.826, 8.594, 23.836], [6.574, 0.488, 21.829], [4.773, 2.767, 17.867], [6.626, 1.501, 18.005], [1.324, 0.535, 23.787], [6.578, 5.738, 21.825], [6.579, 3.017, 22.026], [3.075, 9.741, 23.413], [2.54, 0.365, 11.829], [2.942, 1.297, 18.045], [6.985, 1.341, 14.378], [8.152, 7.318, 16.166], [3.372, 8.104, 14.902], [9.83, 8.322, 15.093], [1.055, 9.68, 19.315], [7.702, 4.928, 14.335], [6.543, 6.59, 18.09], [8.573, 4.599, 19.606], [7.165, 5.412, 16.254], [10.456, 4.008, 12.912], [5.4, 1.904, 13.294], [3.22, 9.235, 18.184], [8.397, 3.689, 16.675], [6.659, 0.219, 16.194], [9.256, 2.179, 15.236], [8.161, 8.134, 18.095], [8.133, 2.893, 18.558], [8.725, 10.436, 15.944]]}, "structure_after_r2SCAN": {"cell_angstrom": [10.5, 10.5, 29.0], "elements": "O O O O O O O O O O Si O O Si O Si O Si Si Si O O Si O Si Si O O O O O O O O O Si Si Si Si O O O O Si Si Si Si O O O O O O Si O Si Si Si O Si Si O O O Si O O O O O O O Hf O O Hf O O O Hf Hf O Hf O Hf Hf Hf Hf O Hf O O Hf O O O Hf Hf Hf O O O O O O O O O O O O Hf Hf O Hf Hf O O O Hf O O Hf O O O O O Hf O O O O O O Hf O O Hf O O O O Hf O O O O In La O O O O In O In O O In La In In O", "tags": "00000010100110011001011100111000000101111111001101010010101110101011111111121122221111221121212211222221111222121122121111112121212212212211222211111111111111111111", "positions_angstrom": [[5.554, 1.892, 6.134], [6.562, 4.452, 5.625], [10.26, 9.547, 7.571], [0.335, 1.472, 8.69], [4.855, 10.169, 7.498], [3.696, 0.195, 5.157], [0.998, 7.087, 10.032], [0.95, 10.071, 5.244], [0.189, 10.262, 12.834], [6.982, 8.707, 7.599], [5.445, 3.518, 6.428], [3.899, 6.157, 13.812], [1.948, 8.41, 12.361], [2.313, 3.588, 6.061], [0.058, 5.784, 7.836], [4.318, 6.391, 9.51], [5.381, 3.998, 13.5], [0.138, 5.9, 6.222], [1.889, 1.726, 8.293], [4.707, 6.954, 12.568], [4.656, 7.613, 8.403], [2.862, 5.712, 8.952], [0.756, 5.186, 13.663], [7.995, 3.827, 9.546], [2.177, 0.62, 5.618], [10.296, 10.442, 8.9], [7.394, 3.743, 12.011], [4.519, 2.149, 11.432], [4.817, 1.055, 16.169], [8.821, 9.131, 5.54], [3.919, 3.954, 5.97], [5.776, 3.847, 8.018], [0.394, 7.495, 5.872], [2.238, 0.575, 7.226], [6.264, 9.827, 5.358], [1.859, 9.968, 12.815], [7.304, 8.705, 5.986], [3.033, 1.742, 11.09], [1.177, 5.717, 9.145], [9.611, 2.497, 11.054], [8.66, 0.15, 9.086], [5.778, 5.609, 9.647], [4.025, 6.849, 11.047], [0.406, 3.472, 11.341], [7.601, 5.665, 6.068], [6.919, 4.729, 8.822], [7.51, -0.005, 10.2], [2.428, 10.14, 14.317], [7.612, 5.646, 7.69], [1.807, 2.72, 11.518], [9.173, 5.46, 5.621], [8.297, 9.811, 11.489], [2.057, 3.175, 7.609], [10.387, 9.056, 6.028], [0.259, 9.768, 10.287], [5.102, 0.3, 6.014], [6.7, 4.826, 13.031], [5.566, 8.991, 8.364], [0.597, 4.497, 10.078], [9.859, 9.482, 11.621], [8.045, 2.867, 10.846], [7.103, 7.134, 5.531], [4.656, 8.457, 13.127], [1.957, 2.213, 5.195], [1.01, 7.286, 11.636], [1.336, 4.87, 5.711], [6.172, 9.66, 9.769], [1.413, 5.923, 12.34], [6.171, 6.229, 12.402], [10.007, 7.902, 12.003], [2.916, 1.559, 9.489], [7.167, 1.507, 10.712], [2.876, 1.251, 15.636], [1.46, 6.804, 20.033], [8.344, 6.891, 20.039], [1.388, 7.007, 22.161], [3.538, 2.337, 14.109], [6.19, 3.761, 18.856], [8.388, 5.641, 23.636], [10.138, 4.342, 23.265], [4.891, 1.758, 22.164], [4.891, 5.638, 23.633], [10.139, 5.799, 19.542], [10.134, 1.841, 18.222], [3.221, 0.056, 19.533], [3.82, 4.258, 14.849], [6.636, 9.591, 23.263], [6.641, 4.345, 23.264], [4.868, 1.388, 19.862], [6.594, 0.113, 19.5], [6.637, 8.118, 21.871], [1.054, 4.505, 18.853], [1.388, 1.756, 22.165], [4.983, 9.335, 19.805], [1.387, 8.447, 23.686], [8.386, 0.389, 23.64], [1.546, 2.66, 18.069], [10.129, 0.376, 19.591], [10.136, 9.592, 23.264], [3.139, 2.868, 21.879], [10.139, 2.868, 21.877], [8.385, 8.448, 23.683], [4.892, 3.198, 23.69], [4.9, 7.983, 16.166], [10.206, 7.143, 18.017], [4.856, 6.44, 19.954], [1.57, 8.123, 15.974], [4.885, 0.389, 23.636], [10.138, 8.118, 21.874], [3.138, 8.119, 21.874], [3.098, 3.195, 16.528], [8.388, 7.006, 22.158], [3.006, 5.4, 19.551], [1.856, 4.59, 14.637], [4.887, 7.006, 22.159], [3.14, 4.342, 23.266], [1.49, 1.554, 20.008], [1.389, 5.637, 23.634], [5.344, 4.239, 16.303], [6.765, 5.441, 19.63], [3.143, 6.558, 17.946], [0.999, 1.845, 16.08], [1.624, 7.95, 17.961], [10.276, 6.177, 14.381], [8.389, 3.199, 23.69], [8.557, 9.656, 19.262], [10.136, 5.589, 21.678], [8.28, 1.506, 20.115], [8.388, 1.756, 22.165], [6.486, 9.3, 17.793], [1.388, 3.196, 23.693], [3.131, 0.34, 21.679], [3.44, 3.592, 18.98], [3.138, 5.591, 21.679], [10.134, 0.34, 21.68], [4.905, 7.924, 18.118], [4.888, 8.446, 23.687], [6.636, 0.34, 21.679], [4.844, 2.691, 17.737], [6.688, 1.396, 17.859], [1.385, 0.388, 23.638], [6.64, 5.59, 21.676], [6.641, 2.869, 21.876], [3.137, 9.594, 23.264], [2.65, 0.316, 11.752], [2.989, 1.198, 17.89], [7.027, 1.249, 14.242], [8.168, 7.284, 16.064], [3.421, 8.093, 14.83], [9.823, 8.237, 14.968], [1.086, 9.572, 19.147], [7.732, 5.029, 14.2], [6.583, 6.502, 17.962], [8.642, 4.501, 19.408], [7.221, 5.346, 16.141], [10.482, 3.958, 12.854], [5.459, 1.9, 13.191], [3.265, 9.137, 18.053], [8.42, 3.591, 16.494], [6.68, 0.102, 16.047], [9.318, 2.062, 15.095], [8.227, 8.031, 18.002], [8.205, 2.781, 18.389], [8.761, 10.362, 15.823]]}, "run_times": ["melt and quench of 2 cells with the learned potential PET-MAD, 64 runs (164 atoms): 2,007 to 5,425 s each on 4 vCPUs (AMD EPYC, Intel Xeon).", "r²SCAN relaxation, 127 runs (164 atoms): 134 to 1,088 s each on 16 vCPUs (AMD EPYC, Intel Xeon).", "HSE06 single point, 4 runs (164 atoms): 428 to 749 s each on 16 vCPUs (AMD EPYC)."]}